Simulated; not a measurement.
{"formula": "SrY3Ir8", "space_group": "R3m", "property": "optical response and colour of a metal", "method": {"name": "r²SCAN", "program": "dft", "known_error": "In our tests on 21 metals, its reflectance near 633 nm missed the measured one by 4 percentage points in the median, but by 19 to 28 in copper, TiN and AuAl₂, and in an earlier test by 38 in VN."}, "notes": ["The spectrum is that of independent particles, without local fields or spin–orbit coupling. The free electrons' damping isn't calculated, but taken as 0.1 eV. The transitions between bands are smeared by 0.1 eV, and their lifetimes, which would smooth peaks and dips, are left out.", "A reflectance is a flat surface's at normal incidence, and the colour is that of its mirror reflection in daylight. They and ε are means over polarisations. The film is free-standing and has that mean ε, and the sunlight is AM1.5G. The sphere is far smaller than the wavelength, and a value for a range is a mean over photon energy.", "The lowest plasmon is taken as the first energy at which ε₁ rises through zero with an ε₂ under 2, or under 5 if that zero is sharp. The strongest peak of energy loss can lie far higher. Over 8 eV ε₁ often grazes zero, so the plasmon can be many eV wide, and another zero could have counted. Its energy hasn't been tested against measurement."], "structure": {"cell": {"a": 5.357, "c": 26.255}, "sites": [["Sr", "3a", 0, 0, 0], ["Y", "3a", 0, 0, 0.1244], ["Y", "3a", 0, 0, 0.5007], ["Y", "3a", 0, 0, 0.6264], ["Ir", "3a", 0, 0, 0.3129], ["Ir", "3a", 0, 0, 0.813], ["Ir", "9b", 0.1657, 0.8343, 0.3979], ["Ir", "9b", 0.1679, 0.8321, 0.8947]], "relaxed_in": "r²SCAN", "starting_structure": "a guess, made by putting other elements into a known structure and scaling its cell"}, "values": {"unscreened_plasma_energy_of_free_electrons_eV": 2.9, "least_unscreened_plasma_energy_over_polarisations_eV": 2.75, "polarisation_of_plasmon_and_onset": "none, as they are those of the mean ε", "lowest_plasmon_eV": 14.14, "interband_onset_eV": null, "reflectance_percent": {"450 nm": 64, "550 nm": 68, "633 nm": 69, "650 nm": 70}, "permittivity_at_633_nm": {"ε1": -13, "ε2": 34}, "interband_ε2": {"0.5 eV": 70, "0.75 eV": 67, "1 eV": 58, "1.25 eV": 56, "1.5 eV": 53, "2 eV": 33, "3 eV": 15, "5 eV": 5.6}, "plasmonic_quality_−ε1/ε2_at_633_nm": 0.38, "colour_CIELAB": {"L*": 86, "a*": 0, "b*": 3, "C*": 3}, "sunlight_absorbed_by_an_opaque_piece_percent": 33, "daylight_through_a_10_nm_film_percent": 15, "width_of_hyperbolic_range_eV": 0.0, "absorption_of_a_small_sphere_in_water_um2_per_um3": {"400 to 700 nm": 12, "700 to 1350 nm": 2.6}, "mean_interband_ε2_from_800_to_2500_nm": 60}, "ground_state": {"method": "r²SCAN", "program": "dft", "energy_above_hull_meV_per_atom": 17, "magnetic_order": "none"}, "notes_on_the_results": {"notes": ["The free electrons' plasma energy is 2.90 eV (3.0 across c and 2.8 along c). The mean ε₁ first rises through zero at 0.38 eV, but with an ε₂ of 92 that is too damped to count as a plasmon. The lowest zero that is sharp, or has little loss, is the plasmon at 14.14 eV.", "The mean ε₂ of the transitions between bands is already over 1 at 0.3 eV, the lowest energy that is looked at, so no onset is given. A clear window, in which it stays under 1 just above the plasmon, is looked for only where the plasmon lies under 5 eV.", "The absorption of a small sphere of it in water has no strong, clear peak between 0.5 and 5 eV, but rises to 89 μm² per μm³ by 5 eV. The sphere's plasmon needs ε₁ near −3.5 and a small ε₂."]}, "run_times": {"this_property": ["r²SCAN single point with independent-particle optics (12 atoms, 256 k-points, 215 bands, k·p interpolation between the k-points): 3.7 min on 4 vCPUs (AMD EPYC)."]}}